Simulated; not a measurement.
{"subject": "a clean grain boundary", "material": "Sn (β-tin)", "boundary": "(213) twin boundary", "method": "Plane-wave PAW DFT in our DFT code, at 0 K, without vibrations or spin–orbit coupling. The cell is a periodic bicrystal of 64 atoms, with two equivalent boundaries about 16 Å apart. r²SCAN relaxed its atoms (to 0.01 eV/Å, from a shaken start in place of the program's test for saddles) and its third vector, with the other two held at r²SCAN's bulk lattice. The boundary's energy is the bicrystal's excess over the perfect crystal, on the same k-points in the plane. The work of separation is the energy to part one boundary into two faces in the same repeat, so it has no plastic work and no larger reconstruction. The faces are as the cut leaves them, and may keep part of the boundary. r²SCAN relaxed the faces on a coarser mesh, and their energy is on the bicrystal's. The values in PBEsol and RPBE are single points on r²SCAN's structures, scaled evenly to each method's own bulk volume. The bicrystal's mesh has 60 k-points, a Gaussian smearing of 0.15 eV is extrapolated to none, and the smooth cutoff's middle is 450 eV in r²SCAN, 450 eV in PBEsol and 450 eV in RPBE. The search for lower electronic states was on for these energies.", "search": "Potentials only proposed the structures. 14,863 trials, many with annealing, varied the grains' slide and the boundary's number of atoms, in repeats of up to 2 coincidence cells. Most ran on the learned potential NEP89, and the learned potential PET-MAD ranked the best. The first two searches, which were independent, ended on the same energy. r²SCAN relaxed 4 candidates, and this is the lowest that ended soundly, or the simplest within 0.003 J/m² plus 0.7% of it. The cut is the weakest that the potential found among 36 flat and wavy ones, with the two weakest compared in r²SCAN.", "lab_check": "This sort missed its lab check, of clean boundaries in metals. The median of three of our higher-energy boundaries stood for a polycrystal. The energies were measured hot, and ours are at 0 K. Works of separation are unchecked.", "our_tests": "These are of samples from all our crystals. Of 62 boundaries searched again, about three times as long and from other seeds, 4 fell by 3 to 5% in energy and no other by over 1%. In 30, grains 1.7 times as thick changed the energy by 1.3% on average (at most 6.5%), and the excess volume by 0.03 Å (10% of its mean). Relaxing 13 again, with no symmetry and the program's own tolerances and test for saddles, left 12 within 0.5%, while one grain of the other transformed. On six, VASP's r²SCAN was within 3% of our DFT code's in the work of separation, and in the energy within 4%, or 0.003 J/m² for a twin of 0.02.", "doubts": ["In our r²SCAN single points α-tin lies about 0.12 eV an atom below β-tin, and the simple hexagonal form only 0.006 above, so open or wide cores may be favoured.", "Some of these results are doubtful; see the notes after them."], "geometry": {"relation": "The upper grain is the lower one turned by 180° about the boundary's normal.", "disorientation_deg": 44, "lower_grain's_directions": {"x": "[11-1]"}, "r²SCAN_lattice_constants_A": [5.883, 5.883, 3.189], "in_series": ["twins by 180° about the boundary's normal"]}, "boundary_energy_J_m2": {"r²SCAN": 0.235, "PBEsol": 0.272, "RPBE": 0.168}, "work_of_separation_J_m2": {"r²SCAN": 0.64, "PBEsol": 0.82, "RPBE": 0.39}, "agreement": "The methods agree on the sign of the boundary's energy, and span 44% of r²SCAN's value. The methods agree on the sign of the work of separation, and span 67% of r²SCAN's value.", "r²SCAN_plain_faces": {"about": "r²SCAN relaxed the perfect crystal's slab, 14 Å thick or more and in its smallest repeat, at the flat cut on this plane that the potential found weakest. Where the grains' planes differ, it's the mean of their two slabs. The work to those faces is the work of that cleaving less the boundary's energy.", "work_of_cleaving_the_perfect_crystal_J_m2": 0.89, "work_of_separation_to_those_faces_J_m2": 0.65}, "r²SCAN_form": {"about": "A bond joins atoms within 4.12 Å. An atom is disturbed if its nearest shells, of twelve or more atoms, lie, as a root mean square, over a tenth of the shortest bond from their places in either grain. A hole's radius is the distance from its middle to the nearest nucleus. Counts are for one boundary.", "excess_volume_A3_per_A2": 0.34, "repeat_in_coincidence_cells": 1, "repeat's_area_A2": 56.0, "the_boundary's_plane_is": "no mirror or glide plane", "disturbed_atoms_per_nm2": 25.0, "net_bonds_missing_per_nm2": 17.9, "bonds_cut_in_separation_per_nm2": 17.9, "shortest_distances_A": {"bicrystal": {"Sn–Sn": 2.93}, "bulk": {"Sn–Sn": 3.05}}, "roomiest_hole's_radius_A": {"bicrystal": 2.68, "bulk": 2.27}}, "r²SCAN_sites": {"about": "The 12 most disturbed of the boundary's unlike sites, and then the bulk's.", "columns": ["element", "height_over_the_boundary_A", "in_each_repeat", "bonds", "shortest_bond_A", "mean_bond_A", "voronoi_volume_A3", "bader_charge_e"], "rows": [["Sn", -0.27, 1, 9, 2.95, 3.39, 30.0, 0.03], ["Sn", 0.77, 1, 9, 3.0, 3.32, 28.6, 0.04], ["Sn", -0.34, 1, 7, 3.03, 3.2, 29.0, 0.0], ["Sn", 1.06, 1, 7, 2.93, 3.21, 29.1, -0.04], ["Sn", -1.17, 1, 9, 2.95, 3.33, 27.8, -0.04], ["Sn", -1.9, 1, 8, 2.95, 3.32, 30.8, 0.02], ["Sn", 1.36, 1, 8, 2.93, 3.3, 29.3, -0.01], ["Sn", -2.99, 1, 9, 3.0, 3.38, 29.8, 0.0], ["Sn", -2.15, 1, 8, 2.95, 3.25, 28.3, -0.04], ["Sn", 3.18, 1, 9, 3.05, 3.32, 28.4, 0.03], ["Sn", -2.98, 1, 8, 3.0, 3.2, 27.3, -0.01], ["Sn", 3.54, 1, 9, 3.03, 3.31, 27.8, -0.02], ["Sn", "bulk", null, 10, 3.05, 3.37, 27.6, 0.0]]}, "r²SCAN_other_forms": [{"repeat_in_coincidence_cells": 1, "boundary_energy_J_m2": 0.243, "excess_volume_A3_per_A2": 0.25}], "r²SCAN_structure": {"about": "The relaxed bicrystal, in Cartesian Å. One boundary lies at z = 16.10, and the other at about 0.", "cell": [[4.455, 0.0, 0.0], [-0.571, 12.569, 0.0], [0.0, 0.0, 32.208]], "atoms": ["Sn 3.32 0.86 0.77", "Sn 0.13 3.56 1.06", "Sn 2.38 5.45 1.36", "Sn 1.69 10.02 2.05", "Sn 3.90 7.97 2.35", "Sn 1.52 1.76 3.18", "Sn 3.28 12.17 3.54", "Sn 1.09 5.99 4.09", "Sn 3.38 3.89 4.34", "Sn 0.56 10.20 5.05", "Sn 2.76 8.17 5.38", "Sn 0.46 2.01 6.21", "Sn 2.10 12.53 6.34", "Sn -0.04 6.34 7.18", "Sn 2.18 4.30 7.20", "Sn 3.85 10.67 8.02", "Sn 1.63 8.61 8.32", "Sn 3.71 2.43 9.10", "Sn 1.51 0.37 9.41", "Sn 3.22 6.71 10.17", "Sn 1.02 4.62 10.20", "Sn 2.68 11.01 10.96", "Sn 0.45 8.98 11.30", "Sn 2.59 2.78 12.09", "Sn 0.36 0.69 12.30", "Sn 2.10 7.11 13.11", "Sn -0.10 5.06 13.12", "Sn 1.57 11.44 13.96", "Sn 3.70 9.41 14.20", "Sn 1.24 2.98 14.93", "Sn 3.51 1.04 15.76", "Sn 3.01 5.17 15.83", "Sn 0.56 11.71 16.87", "Sn 3.75 9.01 17.16", "Sn 1.50 7.12 17.47", "Sn 2.20 2.55 18.16", "Sn -0.02 4.60 18.45", "Sn 2.36 10.81 19.29", "Sn 0.61 0.40 19.64", "Sn 2.79 6.58 20.19", "Sn 0.51 8.68 20.45", "Sn 3.33 2.37 21.16", "Sn 1.12 4.40 21.48", "Sn 3.43 10.56 22.32", "Sn 1.79 0.04 22.44", "Sn 3.93 6.23 23.28", "Sn 1.70 8.27 23.31", "Sn 0.04 1.90 24.13", "Sn 2.26 3.96 24.43", "Sn 0.17 10.14 25.20", "Sn 2.38 12.20 25.51", "Sn 0.67 5.85 26.27", "Sn 2.87 7.95 26.31", "Sn 1.20 1.56 27.07", "Sn 3.43 3.59 27.40", "Sn 1.29 9.79 28.20", "Sn 3.52 11.88 28.40", "Sn 1.78 5.46 29.21", "Sn 3.98 7.51 29.22", "Sn 2.32 1.13 30.06", "Sn 0.19 3.16 30.31", "Sn 2.64 9.58 31.03", "Sn 0.37 11.52 31.87", "Sn 0.87 7.40 31.94"]}, "notes_on_the_results": {"doubts": ["Few or none of the search's random starts led straight to this form, so a lower one may well exist.", "The grains are distorted even in their middles (an atom's neighbours lie up to 0.20 Å from their places), so the two boundaries interact. ", "Its other forms may differ from it only in their grains' thickness.", "So small an energy is sensitive to the k-points. "]}, "run_times": ["search for the boundary's low forms, on the learned potential NEP89 (in LAMMPS) and the learned potential PET-MAD, 4 runs: 708 to 1,101 s each on 16 vCPUs (AMD EPYC, Intel Xeon).", "r²SCAN relaxation of the bulk, in our DFT code (2 atoms): 117 s on 16 vCPUs (AMD EPYC).", "r²SCAN relaxation of one form of the boundary, with single points of it and of the perfect crystal, in our DFT code, 4 runs (60 to 64 atoms): 311 to 466 s each on 16 vCPUs (AMD EPYC, AMD EPYC 9755, Intel Xeon).", "r²SCAN single points of the bicrystal and the perfect crystal, in our DFT code, 2 runs (60 to 64 atoms): 321 to 572 s each on 16 vCPUs (Intel Xeon).", "search for the weakest cut, on the learned potential PET-MAD (64 atoms): 52 s on 16 vCPUs (Intel Xeon).", "r²SCAN relaxation and single point of the cleaved cell, in our DFT code, 3 runs (30 to 64 atoms): 110 to 595 s each on 16 vCPUs (AMD EPYC, Intel Xeon).", "PBEsol relaxation of the bulk, in our DFT code (2 atoms): 77 s on 16 vCPUs (AMD EPYC).", "PBEsol single points of the bicrystal and the perfect crystal, in our DFT code (64 atoms): 200 s on 16 vCPUs (Intel Xeon).", "PBEsol single point of the cleaved cell, in our DFT code (64 atoms): 283 s on 16 vCPUs (AMD EPYC).", "RPBE relaxation of the bulk, in our DFT code (2 atoms): 103 s on 16 vCPUs (AMD EPYC).", "RPBE single points of the bicrystal and the perfect crystal, in our DFT code (64 atoms): 254 s on 16 vCPUs (Intel Xeon).", "RPBE single point of the cleaved cell, in our DFT code (64 atoms): 514 s on 16 vCPUs (Intel Xeon).", "search for the perfect crystal's weakest flat cut, on the learned potential PET-MAD (30 atoms): 32 s on 8 vCPUs (AMD EPYC)."]}